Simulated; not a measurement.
{"formula": "Sr5FeTi4O15", "space_group": "C2/m", "property": "electric field gradients and quadrupole couplings", "method": {"name": "r²SCAN+U (U = 2.5 eV on Fe and 1.4 eV on Ti)", "program": "dft", "known_error": "In our tests on 74 crystals, none a known magnet or with a U, 83 quadrupole couplings lay typically 10% from the measured ones, but small ones can be far off, and in four salts with nearly degenerate d orbitals Fe's Mössbauer splittings were mostly 1.6 to 3 times too large."}, "notes": ["The gradients are for atoms at rest. Vzz is the tensor's principal value of largest size. A coupling is the size of eQVzz/h, for the isotope's tabulated quadrupole moment Q (Stone, IAEA, INDC(NDS)-0833, 2021). A site's number counts its element's sites in the structure's order.", "The gradients are those of the magnetic state, whose order, uneven filling of the orbitals or slight distortion can give a site a gradient or an asymmetry that the structure's symmetry forbids. Where it makes a site's atoms differ, the largest is given. An NQR line leaves out the hyperfine field of that order, which would split it.", "The remaining notes are on the crystal's structure and ground state.", "In our tests on oxides, the gap in r²SCAN with a U missed measured ones by 0.5 eV on average, and was about as often too wide as too narrow.", "r²SCAN+U can choose the wrong magnetic order, or give one to a crystal that really has none."], "caution": "The crystal's structure or ground state is in some doubt; see the notes after the results.", "values": {"sites": {"Sr1": {"Vzz_1e21_V_per_m2": -0.5, "asymmetry": 0.13, "isotope": "87Sr", "quadrupole_coupling_size_MHz": 3.71, "highest_NQR_line_MHz": 0.617}, "Sr2": {"Vzz_1e21_V_per_m2": -0.75, "asymmetry": 0.42, "isotope": "87Sr", "quadrupole_coupling_size_MHz": 5.53, "highest_NQR_line_MHz": 0.908}, "Sr3": {"Vzz_1e21_V_per_m2": 1.04, "asymmetry": 0.64, "isotope": "87Sr", "quadrupole_coupling_size_MHz": 7.69, "highest_NQR_line_MHz": 1.24}, "Fe": {"Vzz_1e21_V_per_m2": 1.61, "asymmetry": 0.09}, "Ti1": {"Vzz_1e21_V_per_m2": 2.72, "asymmetry": 0.07, "Vzz_axis": "towards a neighbouring O", "isotope": "49Ti", "quadrupole_coupling_size_MHz": 16.2, "highest_NQR_line_MHz": 3.47}, "Ti2": {"Vzz_1e21_V_per_m2": 0.49, "asymmetry": 0.02, "Vzz_axis": "at 81° to its shortest bond (to O)", "isotope": "49Ti", "quadrupole_coupling_size_MHz": 2.95, "highest_NQR_line_MHz": 0.632}, "O1": {"Vzz_1e21_V_per_m2": 2.07, "asymmetry": 0.03, "isotope": "17O", "quadrupole_coupling_size_MHz": 1.28, "highest_NQR_line_MHz": 0.385}, "O2": {"Vzz_1e21_V_per_m2": 1.94, "asymmetry": 0.77, "isotope": "17O", "quadrupole_coupling_size_MHz": 1.2, "highest_NQR_line_MHz": 0.329}, "O3": {"Vzz_1e21_V_per_m2": 10.2, "asymmetry": 0.0, "isotope": "17O", "quadrupole_coupling_size_MHz": 6.3, "highest_NQR_line_MHz": 1.89}, "O4": {"Vzz_1e21_V_per_m2": 2.51, "asymmetry": 0.01, "isotope": "17O", "quadrupole_coupling_size_MHz": 1.55, "highest_NQR_line_MHz": 0.466}, "O5": {"Vzz_1e21_V_per_m2": 5.05, "asymmetry": 0.07, "isotope": "17O", "quadrupole_coupling_size_MHz": 3.13, "highest_NQR_line_MHz": 0.937}, "O6": {"Vzz_1e21_V_per_m2": 2.13, "asymmetry": 0.25, "isotope": "17O", "quadrupole_coupling_size_MHz": 1.32, "highest_NQR_line_MHz": 0.391}}}, "structure": {"cell": {"a": 16.477, "b": 5.535, "c": 6.76, "beta": 105.37}, "sites": [["Sr", "2a", 0, 0, 0], ["Sr", "4i", 0.1983, 0, 0.7963], ["Sr", "4i", 0.4014, 0, 0.5997], ["Fe", "2c", 0, 0, 0.5], ["Ti", "4i", 0.2012, 0, 0.296], ["Ti", "4i", 0.4018, 0, 0.1021], ["O", "2b", 0, 0.5, 0], ["O", "4f", 0.25, 0.25, 0.5], ["O", "4i", 0.0949, 0, 0.4053], ["O", "4i", 0.297, 0, 0.1944], ["O", "8j", 0.0518, 0.2528, 0.703], ["O", "8j", 0.1486, 0.2497, 0.1041]], "relaxed_in": "r²SCAN+U (U = 2.5 eV on Fe and 1.4 eV on Ti)", "starting_structure": "a calculated one from the Alexandria database"}, "ground_state": {"method": "r²SCAN+U", "program": "dft", "energy_above_hull_meV_per_atom": 17, "magnetic_order": "antiferromagnetic"}, "notes_on_the_results": {"notes": ["The remaining notes are on the crystal's structure and ground state.", "The electrons with a U may settle in several states, and this is the lowest that a search found in this cell."]}, "run_times": {"this_property": ["r²SCAN+U single point with electric field gradients (50 atoms, 72 k-points, spin-polarised): 2.6 min on 16 vCPUs (AMD EPYC)."]}}